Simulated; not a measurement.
{"formula": "Mg2Ag4In3", "space_group": "R-3m", "property": "plasma frequency and Fermi velocity", "method": {"name": "r²SCAN", "program": "The DFT code and BoltzTraP2 26.3.1", "known_error": "In our tests on 28 metals, its plasma frequencies missed the measured ones by 13% in the median and were mostly too high, most of all in the magnets Fe and FeSn, at 1.7 and 2.6 times the measured."}, "notes": ["BoltzTraP2 interpolated the bands from 1604 irreducible k-points. The sums over the Fermi surface are at 300 K, without spin–orbit coupling. The plasma frequency is Drude's, unscreened. All electrons are taken to have one mean free path λ, which isn't calculated. Correlations that make electrons heavier are left out."], "structure": {"cell": {"a": 4.697, "c": 28.611}, "sites": [["Mg", "6c", 0, 0, 0.401], ["Ag", "6c", 0, 0, 0.0983], ["Ag", "6c", 0, 0, 0.2952], ["In", "3a", 0, 0, 0], ["In", "6c", 0, 0, 0.1954]], "relaxed_in": "r²SCAN", "starting_structure": "a calculated one from the Alexandria database"}, "values": {"plasma_frequency_eV": 6.2, "rms_fermi_velocity_1e5_m_per_s": 11.7, "resistivity_times_mean_free_path_1e-16_ohm_m2": 15.2, "lowest_plasma_frequency_eV": 5.9, "highest_plasma_frequency_eV": 6.35, "resistivity_times_mean_free_path_along_best_axis_1e-16_ohm_m2": 14.5, "resistivity_times_mean_free_path_along_worst_axis_1e-16_ohm_m2": 17.0}, "ground_state": {"method": "r²SCAN", "program": "dft", "energy_above_hull_meV_per_atom": 8, "magnetic_order": "none"}, "notes_on_the_results": {"notes": ["The plasma frequency is 6.35 eV in the ab plane and 5.90 along c, with a root mean square of 6.20. On their own k-mesh, these sums have 0.22 states per eV and atom at the Fermi level.", "The resistivity times λ is 14.5 × 10⁻¹⁶ Ω m² in the ab plane and 17.0 along c, with a harmonic mean of 15.2.", "The remaining notes are on the crystal's structure and ground state.", "The crystal's relaxation began in space group P-1 with 9 atoms in the primitive cell, and ended within 0.03 Å of the higher symmetry of space group R-3m."]}, "run_times": {"this_property": ["r²SCAN single point with band energies, 6 runs (9 atoms, 252 k-points): from 15 s (bands at 202 k-points) to 23 s (bands at 802 k-points) on 16 vCPUs (AMD EPYC), summing to 2.0 min.", "BoltzTraP2, band interpolation and Boltzmann transport, 3 runs (9 atoms, 6 bands): from 12 s (202 irreducible k-points) to 26 s (1,604 irreducible k-points) on 4 vCPUs (AMD EPYC), summing to 52 s.", "Together these used 36 vCPU-minutes."]}}